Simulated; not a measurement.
{"series": "Ru in place of Ti at the grain boundaries of TiSi2 (C54)", "what_changes": "the boundary", "about": "These values are gathered from the members' own records, and the series may have further members that aren't given here. A pair of members is compared in the methods that have both. The methods disagree on it if two put it in opposite orders, each by more than any stated margin, and it's otherwise too close to tell if one is within that margin. Signs are counted likewise. A percentage is null where the mean size is within the margin. Agreement between methods doesn't show that they're right.", "quantities": [{"quantity": "segregation energy, in eV: the guest's lowest form at the boundary less its lowest in the bulk, so negative where it's bound", "methods_and_checks": ["r²SCAN relaxations, from a learned potential's search, with the other methods as single points on those structures, scaled to their own lattices. They're at 0 K, with one guest in a small periodic cell. A guest is kept to its named sort of site, in the bulk too, though it may prefer another. In our tests on 6 cases in conducting compounds, twice the area moved the lowest segregation energy by 0.03 eV on average (3% of the mean size, and at most 0.05 eV), and the change in the work of separation by 0.02 eV on average (2% of the mean size, and at most 0.03 eV). Harder searches on other potentials found a form over 0.05 eV lower, in the bulk or at the boundary, in 1 of 20 random cases, and on the faces in 1 of 20. The wider cells were of NiAl, RuAl and TiN, the searches were in those, ZrN and TaN, and neither had a silicide or an antisite. Too few measurements could be compared to pass or fail our segregation energies in conducting compounds. Against the only one, a loosely measured free energy in NiAl, r²SCAN bound the guest too strongly, by 438% of the measured size."], "members": [{"member": "(011) twin boundary", "r²SCAN": 0.09, "PBEsol": 0.09, "RPBE": 0.09}, {"member": "(131) twin boundary", "r²SCAN": -0.26, "PBEsol": -0.24, "RPBE": -0.27}, {"member": "(113) twin boundary", "r²SCAN": -1.14, "PBEsol": -1.0, "RPBE": -1.01}], "agreement": {"margin": 0.05, "all methods": {"on_each_member's_sign": {"agree": 3, "disagree": 0}, "on_each_pair's_order": {"agree": 3, "disagree": 0}}, "PBEsol against r²SCAN": {"on_each_member's_sign": {"agree": 3, "disagree": 0}, "on_each_pair's_order": {"agree": 3, "disagree": 0}, "mean_difference": 0.0533, "mean_absolute_difference_as_percent_of_the_mean_size": 10.7, "mean_absolute_difference_in_changes_between_members_as_percent_of_their_mean_size": 11.4}, "RPBE against r²SCAN": {"on_each_member's_sign": {"agree": 3, "disagree": 0}, "on_each_pair's_order": {"agree": 3, "disagree": 0}, "mean_difference": 0.04, "mean_absolute_difference_as_percent_of_the_mean_size": 9.4, "mean_absolute_difference_in_changes_between_members_as_percent_of_their_mean_size": 11.4}}}, {"quantity": "change in the ideal work of separation, in eV for each guest, when the boundary is parted into two free faces, with the guest in its lowest form on or just under either face", "methods_and_checks": ["r²SCAN relaxations, from a learned potential's search, with the other methods as single points on those structures, scaled to their own lattices. They're at 0 K, with one guest in a small periodic cell. A guest is kept to its named sort of site, in the bulk too, though it may prefer another. In our tests on 6 cases in conducting compounds, twice the area moved the lowest segregation energy by 0.03 eV on average (3% of the mean size, and at most 0.05 eV), and the change in the work of separation by 0.02 eV on average (2% of the mean size, and at most 0.03 eV). Harder searches on other potentials found a form over 0.05 eV lower, in the bulk or at the boundary, in 1 of 20 random cases, and on the faces in 1 of 20. The wider cells were of NiAl, RuAl and TiN, the searches were in those, ZrN and TaN, and neither had a silicide or an antisite. Too few measurements could be compared to pass or fail our changes to cohesion in conducting compounds. r²SCAN had the right sign for 0 of 2 guests that mechanical tests find to strengthen NiAl's boundaries, or for 2 of 2 with the guest left where the cut finds it. No other compound was checked."], "members": [{"member": "(011) twin boundary", "r²SCAN": -0.84, "PBEsol": -0.8, "RPBE": -0.78}, {"member": "(131) twin boundary", "r²SCAN": -0.68, "PBEsol": -0.6, "RPBE": -0.63}, {"member": "(113) twin boundary", "note": "So its faces are metastable, and the value of a guest that disturbs them is unsure by up to about 0.5 eV. ", "r²SCAN": 0.25, "PBEsol": 0.19, "RPBE": 0.21}], "agreement": {"margin": 0.05, "all methods": {"on_each_member's_sign": {"agree": 3, "disagree": 0}, "on_each_pair's_order": {"agree": 3, "disagree": 0}}, "PBEsol against r²SCAN": {"on_each_member's_sign": {"agree": 3, "disagree": 0}, "on_each_pair's_order": {"agree": 3, "disagree": 0}, "mean_difference": 0.02, "mean_absolute_difference_as_percent_of_the_mean_size": 10.2, "mean_absolute_difference_in_changes_between_members_as_percent_of_their_mean_size": 12.8}, "RPBE against r²SCAN": {"on_each_member's_sign": {"agree": 3, "disagree": 0}, "on_each_pair's_order": {"agree": 3, "disagree": 0}, "mean_difference": 0.0233, "mean_absolute_difference_as_percent_of_the_mean_size": 8.5, "mean_absolute_difference_in_changes_between_members_as_percent_of_their_mean_size": 9.2}}}]}